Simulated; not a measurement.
{"formula": "HoRh", "space_group": "Pm-3m", "property": "relaxed structure and ground state", "method": {"name": "revPBE", "program": "our DFT code", "in_general": "The crystal is relaxed with density functional theory in our DFT code, a plane-wave PAW code, using revPBE, a GGA functional, with spin. DFT starts from a learned potential's guess (PET-MAD or PET-OMat) where that lies near the starting structure, and from the starting structure too where the guess goes far. A few collinear magnetic orders are tried wherever a moment survives, and the relaxation keeps the starting symmetry unless such an order lowers it. All this is at 0 K, for perfectly ordered crystals, without zero-point energy, spin–orbit coupling, a Hubbard U or long-range dispersion forces.", "caveats": ["Holding 4f in the core can leave false steps in formation energy against La and Lu, which keep it in the valence. We haven't measured them in revPBE. A frozen 4f shell overstates the lanthanides' contraction. In our r²SCAN tests against measured cells, insulators' volumes were typically 2% too large with Pr or Nd and 1 to 2% too small with Dy to Tm, against 0.5% too large with Y, La or Lu.", "Our PAW files hold the 4f electrons of Ho in the core, as those of a trivalent ion, so its 4f moments and levels are left out unless a method treats that shell by name."]}, "notes": ["Ho is calculated as trivalent, with its 4f electrons held in the core, so their moment and levels are left out. Its PAW file is pslibrary's, regenerated by Quantum ESPRESSO 7.5's atomic code with an added f projector that was set by agreement with VASP.", "Holding 4f in the core can leave false steps in formation energy against La and Lu, which keep it in the valence. We haven't measured them in revPBE. A frozen 4f shell overstates the lanthanides' contraction. In our r²SCAN tests against measured cells, insulators' volumes were typically 2% too large with Pr or Nd and 1 to 2% too small with Dy to Tm, against 0.5% too large with Y, La or Lu."], "values": {"volume_Å3_per_atom": 20.22, "density_g_per_cm3": 11.0, "formation_energy_eV_per_atom": -0.874, "band_gap_eV": 0.0, "magnetic_order_without_4f_moments": "none"}, "structure": {"cell": {"a": 3.432}, "sites": [["Ho", "1a", 0, 0, 0], ["Rh", "1b", 0.5, 0.5, 0.5]], "relaxed_in": "revPBE", "starting_structure": "a measured one from the Crystallography Open Database", "before_relaxation": {"space_group": "Pm-3m", "cell": {"a": 3.377}, "sites": [["Ho", "1a", 0, 0, 0], ["Rh", "1b", 0.5, 0.5, 0.5]]}}, "measured": ["Measured at an unlisted temperature: a = 3.377 Å (Chamard-Bois et al., Solid State Communications 10, 685, 1972; COD 1523385). The relaxed volume is 5.0% larger."], "notes_on_the_results": {"notes": ["Relaxed HoRh: space group Pm-3m, 2 atoms in the primitive cell, 20.22 Å³ per atom, 11.00 g/cm³", "Neighbours: Ho has 8 Rh at 2.97 Å and 6 Ho at 3.43 Å. Rh has 8 Ho at 2.97 Å and 6 Rh at 3.43 Å.", "Formation energy: −0.874 eV per atom, from hcp Ho (space group P6_3/mmc) and fcc Rh (space group Fm-3m).", "Magnetism: no moments. No lower state came from starting with parallel spins. Ho's 4f moment is left out, since its 4f electrons are held in the core.", "Band gap (revPBE): none, so it is a metal. The density of states at the Fermi level, averaged over about 0.1 eV, is 0.47 per eV per atom."]}, "run_times": {"this_calculation": ["Our DFT code, revPBE single point, 4 runs (2 atoms): from 1 s (256 k-points, spin-polarised) to 4 s (1,372 k-points, spin-polarised, light settings) on 4 vCPUs, summing to 9 s.", "Our DFT code, revPBE relaxation, 2 runs (2 atoms): 4 s (2,916 k-points, 5 steps) and 7 s (5,324 k-points, 4 steps) on 4 vCPUs (AMD EPYC).", "Our DFT code, revPBE single point with band energies (2 atoms, 1,024 k-points, bands at 190 k-points): 3 s on 4 vCPUs (AMD EPYC).", "Together these used 92 vCPU-seconds."]}}